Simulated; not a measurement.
{"formula": "Sr2Ni2Ir", "space_group": "Immm", "property": "optical response and colour of a metal", "method": {"name": "r²SCAN", "program": "dft", "known_error": "In our tests on 21 metals, its reflectance near 633 nm missed the measured one by 4 percentage points in the median, but by 19 to 28 in copper, TiN and AuAl₂, and in an earlier test by 38 in VN."}, "notes": ["The spectrum is that of independent particles, without local fields or spin–orbit coupling. The free electrons' damping isn't calculated, but taken as 0.1 eV. The transitions between bands are smeared by 0.1 eV, and their lifetimes, which would smooth peaks and dips, are left out.", "A reflectance is a flat surface's at normal incidence, and the colour is that of its mirror reflection in daylight. They and ε are means over polarisations. The film is free-standing and has that mean ε, and the sunlight is AM1.5G. The sphere is far smaller than the wavelength, and a value for a range is a mean over photon energy.", "These are the figures of the magnetic order that is given, and can change much with that order. The plasma energy and colour can be far off if the moments are false.", "The lowest plasmon is taken as the first energy at which ε₁ rises through zero with an ε₂ under 2, or under 5 if that zero is sharp. The strongest peak of energy loss can lie far higher."], "caution": "The crystal's structure or ground state is in some doubt; see the notes after the results.", "structure": {"cell": {"a": 4.304, "b": 5.171, "c": 9.381}, "sites": [["Sr", "4i", 0, 0, 0.3075], ["Ni", "4g", 0, 0.2313, 0], ["Ir", "2b", 0, 0.5, 0.5]], "relaxed_in": "r²SCAN", "starting_structure": "a calculated one from the Alexandria database"}, "values": {"unscreened_plasma_energy_of_free_electrons_eV": 3.58, "least_unscreened_plasma_energy_over_polarisations_eV": 1.19, "polarisation_of_plasmon_and_onset": "along a", "lowest_plasmon_eV": 6.99, "interband_onset_eV": null, "reflectance_percent": {"450 nm": 48, "550 nm": 49, "633 nm": 51, "650 nm": 51}, "permittivity_at_633_nm": {"ε1": -0.24, "ε2": 16}, "interband_ε2": {"0.5 eV": 38, "0.75 eV": 23, "1 eV": 22, "1.25 eV": 22, "1.5 eV": 17, "2 eV": 15, "3 eV": 10, "5 eV": 4.9}, "plasmonic_quality_−ε1/ε2_at_633_nm": 0.01, "colour_CIELAB": {"L*": 75, "a*": 1, "b*": 1, "C*": 2}, "sunlight_absorbed_by_an_opaque_piece_percent": 48, "daylight_through_a_10_nm_film_percent": 32, "width_of_hyperbolic_range_eV": 0.11, "absorption_of_a_small_sphere_in_water_um2_per_um3": {"400 to 700 nm": 17, "700 to 1350 nm": 5.3}, "mean_interband_ε2_from_800_to_2500_nm": 23}, "ground_state": {"method": "r²SCAN", "program": "dft", "energy_above_hull_meV_per_atom": 46, "magnetic_order": "ferromagnetic", "kind_of_order_is_decided_in_this_method": false}, "notes_on_the_results": {"notes": ["The free electrons' plasma energy is 3.58 eV (5.3 along a, 2.9 along b and 1.2 along c). The plasmon is given for light polarised along a, where the crystal conducts best. That polarisation's ε₁ first rises through zero at 1.64 eV, but with an ε₂ of 17 that is too damped to count as a plasmon. The lowest zero that is sharp, or has little loss, is the plasmon at 6.99 eV. By axis, the lowest plasmons are: 6.99 eV (a zero at 1.64 eV is too damped) along a, none under 8 eV (a zero at 0.78 eV is too damped) along b and none under 8 eV (a zero at 0.22 eV is too damped) along c.", "For light polarised along a, the ε₂ of the transitions between bands is already over 1 at 0.3 eV, the lowest energy that is looked at, so no onset is given. A clear window, in which it stays under 1 just above the plasmon, is looked for only where the plasmon lies under 5 eV.", "At 633 nm, by axis, ε is −5.3 + 23i along a, −4.5 + 14i along b and 9.1 + 11i along c. Depending on the polarisation, it reflects 61% along a, 55% along b and 38% along c, a contrast of 23 points.", "The absorption of a small sphere of it in water has no strong, clear peak between 0.5 and 5 eV, but rises to 113 μm² per μm³ by 5 eV. The sphere's plasmon needs ε₁ near −3.5 and a small ε₂.", "From 0.45 eV to 0.56 eV the crystal is hyperbolic: ε₁ is negative for one polarisation and positive for another, and in both larger in size than ε₂. The loss matters least at 0.50 eV, where ε is −92 + 60i along a, −6.2 + 72i along b and 14 + 13i along c. Its lower end is set by the positive ε₁, and just beyond it ε is 13 + 13i along c. Its upper end is set by the positive ε₁, and just beyond it ε is 13 + 13i along c.", "The remaining notes are on the crystal's structure and ground state.", "The magnetic order is undecided, since the lowest states are too close to rank with confidence. DFT often gives a metal weak moments that the real one lacks, so this one's may not be real."]}, "run_times": {"this_property": ["r²SCAN single point with independent-particle optics (5 atoms, 864 k-points, 94 bands, k·p interpolation between the k-points, spin-polarised): 3.3 min on 4 vCPUs (AMD EPYC)."]}}